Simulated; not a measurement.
{"fragment": "Si2Cl6", "formula": "Si2Cl6", "face": "CoSi(100)", "about": "Part of a network of reactions for the thermal atomic layer deposition of CoSi on itself. The slab was cut from the crystal at rev-vdW-DF2's lattice (a = 4.419 Å), and is 7.5 Å thick, with its lowest 50% of atoms held and Co and Si outermost. In rev-vdW-DF2 it had the lowest surface energy, by only 1 to 3%, of 29 endings of 6 low-index faces that aren't polar, each in its smallest cell, at chemical potentials midway between those of the film's equilibria with its two neighbouring solids. In rev-vdW-DF2's tests of this slab with Cl, CO and an adatom, a finer k-mesh than the energies' moved an energy of adsorption by up to 0.008 eV (0.5%), a wider cell (where the site was the same) by 0.005 eV (0.3%), and more held layers by 0.01 eV (0.7%), where the percentages are of those energies' mean size. The clean slab has no moment in rev-vdW-DF2, but r²SCAN+rVV10 has a magnetic state that is 20 meV an atom lower, which isn't used.", "method": "Plane-wave PAW DFT. rev-vdW-DF2 made the structures and vibrations, from starts that learned potentials proposed, and r²SCAN+rVV10, optB88-vdW and RPBE are single points on those structures. optB88-vdW is close kin to rev-vdW-DF2, so their agreement shows little, and RPBE has no dispersion, so it binds large fragments too weakly. A star marks what is adsorbed. Each fragment is alone in its cell on a clean face, where a film that grows is crowded and rough. Energies are electronic, with no zero-point energy unless they say so. The slab is Co48Si48, with its lowest 48 atoms held, in a cell of 1.17 nm² by 25 Å, with a dipole correction. Its k-mesh is 2×2 shifted for structures and 3×3 for energies, which are extrapolated from a Gaussian smearing of 0.2 eV. Each energy had a search for lower electronic states. rev-vdW-DF2's also tested for a magnet, and the other methods have spin only where it found one. Free molecules and solids were relaxed in rev-vdW-DF2 too, in cells and meshes of their own, and each method has one cutoff for them and the slab. Atoms count as bonded within 1.22 times the sum of their covalent radii plus 0.1 Å, and hollows of different stacking aren't told apart. Wavenumbers are with the slab held still, so by the reduced mass the stretch of a bond to one of its atoms is too low, by up to about half where that atom is much the lighter.", "search": "The learned potential PET-MAD relaxed 112 starts, which were made by bringing the free molecule down onto the face, and as that could put its centre on the slab, 72 more that were docked. It then tried 96 changes to the lowest. Another learned potential relaxed 144 more starts. DFT relaxed 5 of the proposed structures.", "known_errors": ["Against 9 binding energies of H, O and small molecules on Ru, Rh and Ir, derived from measurements, the mean absolute error was 0.33 eV (29% of the mean size) in rev-vdW-DF2, 0.49 (43%) in r²SCAN+rVV10, 0.33 (29%) in optB88-vdW and 0.29 (25%) in RPBE. In rev-vdW-DF2, all of them were too strong. RPBE's error is mostly that of NH₃ and two alkanes, which it binds too weakly or not at all. In rev-vdW-DF2, 7 differences between them of over 0.2 eV (0.61 on average) were 25% off, and 100% had the right sign. So rev-vdW-DF2 missed our pass mark (0.2 eV and 25%, with differences under 50% off and 85% right in sign). Trends between faces are barely tested. No measured case had a halogen, a precursor or a large ligand, or was on Mo or a compound.", "A random 75 early fragments were searched again, about three times as hard and from another seed. In rev-vdW-DF2 that found a state over 0.1 eV lower (3% of a mean formation energy) in 6 of them, by at most 0.8 eV. The larger ones among them had had about 50 to 65 starts on PET-MAD, where later ones have 112."], "adsorption_energy_eV": {"reaction": "Si2Cl6(g) → Si2Cl6*", "rev-vdW-DF2": -1.74, "r²SCAN+rVV10": -1.86, "optB88-vdW": -1.77, "RPBE": 0.14, "range": "2.00 eV, 145% of their mean size (0.12 eV without RPBE)", "signs": "differ, but only by RPBE's"}, "formation_energy_eV": {"reaction": "6 HCl(g) + 2 SiH4(g) → Si2Cl6* + 7 H2(g)", "rev-vdW-DF2": -6.49, "r²SCAN+rVV10": -6.78, "optB88-vdW": -6.69, "RPBE": -3.87, "range": "2.91 eV, 49% of their mean size (0.29 eV without RPBE)", "signs": "agree"}, "desorption": {"about": "Whole, by detailed balance with an ideal gas, assuming that every collision sticks with no barrier, on 15 sites a nm². It may react sooner. The adsorbate's atoms vibrate harmonically on a rigid slab, with imaginary modes and those under 50 cm⁻¹ raised to that, which understates the entropy of what is loosely bound.", "°C": [200, 300, 400], "rev-vdW-DF2_zero_point_change_on_adsorbing_eV": -0.01, "free_energy_of_adsorption_at_10_Pa_eV": {"rev-vdW-DF2": [-0.36, -0.08, 0.19], "r²SCAN+rVV10": [-0.48, -0.2, 0.08], "optB88-vdW": [-0.39, -0.11, 0.16]}, "log10_rate_constant_per_s": {"rev-vdW-DF2": [-0.1, 3.0, 5.1], "r²SCAN+rVV10": [-1.4, 1.9, 4.2], "optB88-vdW": [-0.4, 2.7, 4.8], "range": [1.3, 1.1, 0.9]}, "unbound_at_this_structure_or_too_weakly_bound_for_a_rate_in": ["RPBE"]}, "in_rev-vdW-DF2": {"bonded": "Cl to 1 Co (×3); Si to 1 Co", "bonds_to_the_slab_Å": {"Cl3–Co(s)": [2.39], "Si5–Co(s)": [2.27], "Cl6–Co(s)": [2.36], "Cl7–Co(s)": [2.28]}, "own_bonds_Å": {"Cl1–Si2": 2.05, "Si2–Cl3": 2.17, "Si2–Cl4": 2.07, "Si2–Si5": 2.43, "Si5–Cl6": 2.4, "Si5–Cl7": 2.37, "Si5–Cl8": 2.1}, "bader_charge_e": -0.63, "bader_charges_e": {"Cl1": -0.7, "Si2": 1.88, "Cl3": -0.67, "Cl4": -0.72, "Si5": 1.45, "Cl6": -0.57, "Cl7": -0.6, "Cl8": -0.7}, "work_function_eV": {"clean": 4.79, "with_it": 5.29}, "d_band_centre_of_the_bonded_atoms_when_clean_eV": -1.05, "largest_move_of_a_slab_atom_Å": 0.31, "wavenumbers_cm-1": "28 40 58 70 80 85 93 105 121 129 147 163 180 185 205 206 233 245 268 327 435 487 515 555", "structure_Å": "Cl1 0.00 0.00 5.16; Si2 -0.31 -0.43 3.18; Cl3 1.71 -0.45 2.40; Cl4 -0.87 -2.42 3.03; Si5 -1.86 1.16 2.18; Cl6 -0.12 2.81 2.18; Cl7 -3.67 -0.36 2.15; Cl8 -2.80 2.15 3.77; Co(s) 1.82 -0.88 0.05; Co(s) -1.29 2.18 0.23; Co(s) -4.33 -0.86 0.02"}, "doubts": ["Some of these results are doubtful; see the notes after them."], "notes_on_the_results": {"doubts": ["In DFT 2 of its 5 starts didn't stay whole, and the lowest of those became SiCl2SiCl3* + Cl*, so this minimum may be a high and short-lived one, whose energy is no guide to how strongly the face binds it."]}, "run_times": ["a search for a fragment's poses with the learned potential PET-MAD (104 atoms): 1,308 s on 16 vCPUs (AMD EPYC).", "relaxations with a learned potential, and not DFT (104 atoms): 18 s on one shared H100.", "rev-vdW-DF2 relaxation of a slab, 6 runs (96 to 104 atoms): 26 to 257 s each on 16 vCPUs (AMD EPYC, Intel Xeon).", "rev-vdW-DF2 single point on a slab, with a search for lower electronic states, 3 runs (96 to 104 atoms): 18 to 724 s each on 16 vCPUs (AMD EPYC).", "r²SCAN+rVV10 single point on a slab, with a search for lower electronic states, 2 runs (96 to 104 atoms): 173 to 235 s each on 16 vCPUs (AMD EPYC).", "optB88-vdW single point on a slab, with a search for lower electronic states, 2 runs (96 to 104 atoms): 42 to 77 s each on 16 vCPUs (AMD EPYC).", "RPBE single point on a slab, with a search for lower electronic states, 2 runs (96 to 104 atoms): 36 to 63 s each on 16 vCPUs (AMD EPYC).", "rev-vdW-DF2 force constants of an adsorbate by finite differences in the DFT code, 2 runs (104 atoms): 532 to 543 s each on 16 vCPUs (AMD EPYC)."]}